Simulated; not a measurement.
{"formula": "Sc2HfZn3", "space_group": "P4/mmm", "property": "orbital make-up of the electronic states", "method": {"name": "r²SCAN, with Löwdin's projections of the states", "program": "our DFT code", "known_error": "In our tests on 61 crystals, our DFT code and VASP agreed within 0.05 eV on a centre and 1 point on a share nine times in ten, but another choice of orbitals often changes a share by 10 to 60% of itself, and typically moves a centre by 0.1 eV, or by 0.3 for an early metal's d and 0.7 for a metal's p."}, "notes": ["Our DFT code projects the states on free atoms' orbitals, made orthogonal by Löwdin's method, and our own script averages over energy, so counts and shares are approximate.", "A shell's centre is the mean energy of the middle 80% of its filled states, over all its element's atoms, and its marks are the means around their 10% and 90% points. Its count includes its share of the bonds, so a formally empty shell has one too.", "In our tests against measurement (in arXiv:1505.05245 and arXiv:2007.11150), r²SCAN put the d states of Zn and Cd 1.6 to 3.2 eV too high.", "Energies are from the Fermi level, and states are counted down to −17 eV. A shell may have gaps between its marks, so its centre is a mean and needn't be a level. Weight in a distant band can pull a mark far out, and the centre too.", "Densities of states are of both spins, and are converged to about 5%, except beside narrow peaks and in dips. Those at the Fermi level are averaged over about 0.1 eV, so beside a steep edge they take in its tail.", "The rest of the states lies in shells that aren't named, such as most elements' outer s, or in no orbital, as between the atoms. Most metals' empty p shells aren't projected on, so their neighbours' counts and shares take in part of that weight.", "The d shell of Sc is wide enough to take in part of the neighbours' states, so its weight in the filled states and at the Fermi level can be too high.", "These states are calculated without spin–orbit coupling, which would split Hf 5d."], "caution": "The crystal's structure or ground state is in some doubt; see the notes after the results.", "values": {"filled_shells": {"Sc 3d": {"electrons_per_atom": 2.1, "centre_eV": -1.59, "lower_mark_eV": -4.8, "upper_mark_eV": -0.2}, "Hf 5d": {"electrons_per_atom": 3.6, "centre_eV": -1.91, "lower_mark_eV": -5.3, "upper_mark_eV": -0.3}, "Zn 3d": {"electrons_per_atom": 9.9, "centre_eV": -7.29, "lower_mark_eV": -7.5, "upper_mark_eV": -7.1}}, "states_at_the_fermi_level_per_eV_per_atom": 0.65, "mean_states_per_eV_per_atom_in_ranges_from_the_fermi_level": {"−1.5 to 0 eV": 0.66, "−0.3 to 0 eV": 0.67, "0 to 0.3 eV": 0.71, "0 to 1.5 eV": 0.71}, "shares_at_the_fermi_level_percent": {"Sc 3d": 57, "Hf 5d": 24, "Zn 3d": 1, "the rest": 17}, "states_at_the_fermi_level_per_eV_per_atom_of_its_element": {"Sc 3d": 1.12, "Hf 5d": 0.94, "Zn 3d": 0.017}}, "structure": {"cell": {"a": 3.304, "c": 9.988}, "sites": [["Sc", "2g", 0, 0, 0.332], ["Hf", "1a", 0, 0, 0], ["Zn", "1d", 0.5, 0.5, 0.5], ["Zn", "2h", 0.5, 0.5, 0.1639]], "relaxed_in": "r²SCAN", "starting_structure": "a calculated one from the Alexandria database"}, "ground_state": {"method": "r²SCAN", "program": "our DFT code", "energy_above_hull_meV_per_atom": 15, "magnetic_order": "ferromagnetic", "kind_of_order_is_decided_in_this_method": false}, "notes_on_the_results": {"notes": ["Within 1.5 eV of the Fermi level the density of states, per eV and atom and averaged over about 0.1 eV, is highest (1.06) at +1.25 eV. Within 1.5 eV of the Fermi level it is lowest (0.33) at +0.60 eV.", "The remaining notes are on the crystal's structure and ground state.", "The magnetic order is undecided, since the lowest states are too close to rank with confidence. DFT often gives a metal weak moments that the real one lacks, so this one's may not be real."]}, "run_times": {"this_property": ["Our DFT code, r²SCAN single point with density of states (6 atoms, 484 k-points, 2,800-point k-mesh for the density of states, spin-polarised): 29 s on 16 vCPUs (AMD EPYC)."]}}